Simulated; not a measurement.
{"formula": "Ta3Ni5Sb5", "space_group": "C2", "property": "orbital make-up of the electronic states", "method": {"name": "r²SCAN, with Löwdin's projections of the states", "program": "our DFT code", "known_error": "In our tests on 61 crystals, our DFT code and VASP agreed within 0.05 eV on a centre and 1 point on a share nine times in ten, but another choice of orbitals often changes a share by 10 to 60% of itself, and typically moves a centre by 0.1 eV, or by 0.3 for an early metal's d and 0.7 for a metal's p."}, "notes": ["Our DFT code projects the states on free atoms' orbitals, made orthogonal by Löwdin's method, and our own script averages over energy, so counts and shares are approximate.", "A shell's centre is the mean energy of the middle 80% of its filled states, over all its element's atoms, and its marks are the means around their 10% and 90% points. Its count includes its share of the bonds, so a formally empty shell has one too.", "Energies are from the valence-band top, and states are counted down to −12 eV, or −17 for Ta 5d, Sb 5s and Sb 5p. A shell may have gaps between its marks, so its centre is a mean and needn't be a level. Weight in a distant band can pull a mark far out, and the centre too.", "The shares of the highest filled and the lowest empty state are means over any states that are degenerate with them. Those within 0.3 eV can differ, since a flatter band nearby can outweigh that state.", "The rest of the states lies in shells that aren't named, such as most elements' outer s, or in no orbital, as between the atoms. Most metals' empty p shells aren't projected on, so their neighbours' counts and shares take in part of that weight.", "These states are calculated without spin–orbit coupling, which would split Sb 5p and Ta 5d."], "caution": "The crystal's structure or ground state is in some doubt; see the notes after the results.", "values": {"filled_shells": {"Ta 5d": {"electrons_per_atom": 4.1, "centre_eV": -2.75, "lower_mark_eV": -6.2, "upper_mark_eV": -0.6}, "Ni 3d": {"electrons_per_atom": 8.9, "centre_eV": -2.4, "lower_mark_eV": -3.8, "upper_mark_eV": -1.1}, "Sb 5s": {"electrons_per_atom": 1.6, "centre_eV": -9.88, "lower_mark_eV": -11.0, "upper_mark_eV": -5.7}, "Sb 5p": {"electrons_per_atom": 3.6, "centre_eV": -3.36, "lower_mark_eV": -5.7, "upper_mark_eV": -0.8}}, "shares_within_0.3_eV_of_the_valence_band_top_percent": {"Ni 3d": 36, "Ta 5d": 29, "Sb 5p": 28, "Sb 5s": 1, "the rest": 7}, "shares_within_0.3_eV_of_the_conduction_band_bottom_percent": {"Ta 5d": 41, "Ni 3d": 38, "Sb 5p": 15, "Sb 5s": 1, "the rest": 5}, "shares_of_the_highest_filled_state_percent": {"Sb 5p": 37, "Ni 3d": 32, "Ta 5d": 23, "the rest": 8}, "shares_of_the_lowest_empty_state_percent": {"Ni 3d": 42, "Ta 5d": 40, "Sb 5p": 12, "Sb 5s": 1, "the rest": 5}}, "structure": {"cell": {"a": 13.029, "b": 5.945, "c": 9.246, "beta": 134.89}, "sites": [["Ta", "2a", 0, 0, 0], ["Ta", "4c", 0.1973, 0.993, 0.7983], ["Ni", "2b", 0, 0.2108, 0.5], ["Ni", "4c", 0.1092, 0.7587, 0.9156], ["Ni", "4c", 0.1968, 0.243, 0.2796], ["Sb", "2a", 0, 0.5012, 0], ["Sb", "4c", 0.1145, 0.9893, 0.407], ["Sb", "4c", 0.1781, 0.4927, 0.7752]], "relaxed_in": "r²SCAN", "starting_structure": "a calculated one from the Open Quantum Materials Database"}, "ground_state": {"method": "r²SCAN", "program": "our DFT code", "energy_above_hull_meV_per_atom": 0, "magnetic_order": "none"}, "notes_on_the_results": {"notes": ["The remaining notes are on the crystal's structure and ground state.", "Without spin–orbit coupling, a narrow gap in r²SCAN of a compound of Sb, Te, Hg or Tl can be too wide as well as too narrow."]}, "run_times": {"this_property": ["Our DFT code, r²SCAN single point with density of states (13 atoms, 6×6×6 k-mesh, 11×11×11 k-mesh for the density of states): 2.6 min on 16 vCPUs (AMD EPYC)."]}}